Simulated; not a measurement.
{"formula": "Rb2CuSbCl6", "space_group": "Fm-3m", "property": "Mössbauer parameters", "of": {"nucleus": "121Sb"}, "method": {"name": "r²SCAN+rVV10", "program": "dft", "known_error": "In our tests its isomer shifts missed 16 measured ones by 0.5 mm/s on average, and its quadrupole couplings missed 83 measured ones of various elements, three of them Sb's, by 10% in the median."}, "notes": ["The parameters are for atoms at rest. Velocities are for the γ ray of 37.13 keV.", "The isomer shift is against InSb, from the density at the nucleus by a straight line that is fitted to the measured shifts of 16 sites. In our tests that line put InSb itself at +0.47 mm/s, and not at zero. How well it ranks similar crystals hasn't been tested.", "The values leave out spin–orbit coupling.", "The remaining notes are on the crystal's structure and ground state.", "r²SCAN binds monovalent Cu in halides too weakly against divalent Cu and the metal, by 0.3 to 0.5 eV for each Cu atom in our tests against measurement. So it makes the real CuCl, CuBr and CuI unstable, and halides with less Cu too stable.", "r²SCAN+rVV10 puts Cu's and Ag's filled d levels too high, so such a compound's gap is typically 1 to 2 eV too narrow, and can close."], "values": {"sites": {"Sb": {"isomer_shift_mm_per_s": -10.04, "quadrupole_coupling_mm_per_s": 0}}}, "structure": {"cell": {"a": 10.216}, "sites": [["Rb", "8c", 0.25, 0.25, 0.25], ["Cu", "4a", 0, 0, 0], ["Sb", "4b", 0.5, 0.5, 0.5], ["Cl", "24e", 0.2409, 0, 0]], "relaxed_in": "r²SCAN+rVV10", "starting_structure": "a calculated one from the Open Quantum Materials Database"}, "ground_state": {"method": "r²SCAN+rVV10", "program": "dft", "energy_above_hull_meV_per_atom": 19, "magnetic_order": "none"}, "notes_on_the_results": {"notes": ["By Löwdin's projections, Sb's valence shell holds 1.95 s and 2.02 p electrons. These counts move charge from anions to cations, so they compare only between sites with like neighbours, and to about 0.03 electron. In a few test crystals an s electron was worth about −19 mm/s of shift, and a p electron +1."]}, "run_times": {"this_property": ["r²SCAN+rVV10 single point with electric field gradients (10 atoms, 5×5×5 k-mesh): 16 s on 4 vCPUs (Intel Xeon).", "r²SCAN+rVV10 single point (10 atoms, 5×5×5 k-mesh): 15 s on 4 vCPUs (Intel Xeon).", "Together these used 2.1 vCPU-minutes."]}}